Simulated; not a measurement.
{"formula": "ScPS4", "space_group": "P-1", "property": "Bader charges", "method": {"name": "r²SCAN+rVV10, with Bader's analysis of the density", "program": "our DFT code", "known_error": "In our tests on over 100 crystals, our DFT code's and VASP's mean charges of an element differed by 0.01 e in the median, and by about 0.3 e at most, in perchlorates, where our DFT code's match a calculation with all the electrons."}, "notes": ["A Bader charge is not an oxidation state: in a salt it's usually smaller, and in an alloy it also counts how the atoms share the space.", "Our own script averages the atoms' charges, and gives any maximum of the density on a bond between two like atoms of a non-metal or metalloid to those atoms.", "The remaining notes are on the crystal's structure and ground state.", "The gap in r²SCAN+rVV10 is typically 20 to 30% too narrow, by our tests."], "values": {"mean_charges_e": {"Sc": 1.87, "P": 1.61, "S": -0.87}, "mean_basin_volumes_Å3": {"Sc": 10.4, "P": 9.8, "S": 27.9}}, "structure": {"cell": {"a": 6.199, "b": 6.452, "c": 6.679, "alpha": 85.72, "beta": 88.61, "gamma": 81.59}, "sites": [["Sc", "2i", 0.2056, 0.1967, 0.0648], ["P", "2i", 0.3095, 0.7653, 0.8086], ["S", "2i", 0.0835, 0.0285, 0.7451], ["S", "2i", 0.1161, 0.5366, 0.7827], ["S", "2i", 0.4031, 0.7817, 0.0998], ["S", "2i", 0.423, 0.2612, 0.3677]], "relaxed_in": "r²SCAN+rVV10", "starting_structure": "a calculated one from the Materials Project"}, "ground_state": {"method": "r²SCAN+rVV10", "program": "our DFT code", "energy_above_hull_meV_per_atom": 0, "magnetic_order": "none"}, "run_times": {"this_property": ["Our DFT code, r²SCAN+rVV10 single point with Bader charges (12 atoms, 150 k-points): 13 s on 16 vCPUs (AMD EPYC)."]}}